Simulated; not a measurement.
{"molecule": "LaI3", "what": "How lanthanum triiodide ionises, takes up an electron and breaks into ions, in the gas", "formula": "I3La", "about": "Each species is calculated as one molecule in vacuum, in its lowest form found. Molecules are chosen to fill series, and some have never been made.", "series": ["The ions of MI3, in the gas", "The ions of LaX3, in the gas", "The ions of LaCl₃₋ₙIₙ, in the gas", "The ions of LaIₙ, in the gas", "The ions of LaI₃₋ₙ(OH)ₙ, in the gas", "Ions by the loss of I from MI3, in the gas", "Ions by the loss of X from LaX3, in the gas", "Ions by the loss of I from LaIₙ, in the gas"], "method": {"program": "PySCF 2.15.1, with density fitting. Our own code converges most of its orbitals, by direct minimisation, moves the atoms, and does some of its sums in a faster order.", "structures": "Relaxed in ωB97X-D3(BJ) and def2-TZVP (def2-SVP on C and H past 12 atoms), with core potentials beyond Kr, and with diffuse s and p functions for an anion. Differences of its forces gave the harmonic vibrations. Hirshfeld's charges and spins rest on spherical, spin-restricted Hartree–Fock atoms in their ground configurations, with fractional fillings.", "search": "A neutral's shapes, conformers and spins were searched with the learned potential OrbMol-v2, and then with DFT. Each ion was relaxed in its likely spins, first in def2-SVP, from the neutral's structure, from forms that the potential proposed and, with up to 8 atoms, from stretched and bent ones. It's the lowest form that any start reached, even if its bonds changed. Other isomers weren't searched for, and may lie lower.", "energies": "Differences of single points on those structures, with all electrons and scalar relativity (X2C), in x2c-TZVPPall with diffuse s, p and d functions (on H, x2c-TZVPall with a diffuse s). Each electronic state is the lowest found in ωB97X-D3(BJ), and the other methods start from it. Open shells are unrestricted, and so is a singlet where that was found to lower it. The main method is ωB97M-V, whose VV10 term is added after convergence, and B2GP-PLYP is a double hybrid. Each species has the spin that is lowest in ωB97M-V, unless all three other functionals put another lower. PBE0, and r²SCAN more so, tend to spread a hole or an extra electron too widely, which makes such ions too stable. An anion counts only if it holds its electron, in ωB97M-V and at its own structure, since the energy of one that doesn't depends on the basis.", "CCSD(T)": "On BHandHLYP's determinant of the same state, in x2c-QZVPPall with diffuse s to f functions (on H, x2c-TZVPPall with diffuse s and p). The empty orbitals are cut to the natural ones with fillings over about 10⁻⁴, and MP2 adds the rest. The valence is correlated, with the outer core of groups 1 to 12 and the filled d shell of groups 13 and 14. It isn't extrapolated to a complete basis.", "shared_terms": "Every method's value includes the same spin–orbit shift, from two-component X2C with Boettger's screening, in a split-valence basis, with 30% exact and 70% non-collinear Slater exchange, whose spin part is scaled where a transition metal's spin would otherwise change. In tests that scaling itself lowered a state by up to 0.14 eV (2% of an ionisation energy), and which states had it isn't recorded. The shift can also miss much of a degenerate level's lowering, which matters most in small radicals of heavy metals. Adiabatic values and thresholds are for 0 K, with the same unscaled zero-point energies. Vertical ones have none. An affinity is positive where the anion lies below the neutral.", "neutrals_whose_search_was_refined_in_PBE0-D3(BJ)_in_dft": ["LaI3", "LaI2"]}, "checks_against_measurements": ["On 24 measured vertical ionisation energies of transition metals' compounds (d⁰ and d¹⁰ halides and oxides, metallocenes and two carbonyls), ωB97M-V is off by a mean of 0.22 eV (2.3%), which passes the limit of 5% that was set beforehand, as do its trends. Its mean signed error is -0.7%, and its largest is 0.64 eV. Its differences between related molecules are 32% off, and 27 of the 30 that are clearly not zero have the right sign. The other methods' mean errors are PBE0-D3(BJ) 3.5% on 24, r²SCAN-D4 4.2% on 24, B2GP-PLYP-D3(BJ) 4.2% on 24, CCSD(T) 1.6% on 16.", "On 23 measured adiabatic ionisation energies of transition metals' compounds (small oxides, carbonyls, Cp compounds and three monofluorides), ωB97M-V is off by a mean of 0.22 eV (2.9%), which passes the limit of 5% that was set beforehand, as do its trends. It had no case like this one, so this counts as unchecked.", "On 36 measured adiabatic electron affinities of transition metals' compounds (mostly oxides and carbonyls, with only two halides), ωB97M-V is off by a mean of 0.20 eV (9.8%), which passes the limit of 12% that was set beforehand, as do its trends. It had no case like this one, so this counts as unchecked.", "On 14 measured vertical detachment energies (two thirds of them of metal halides' closed-shell anions), ωB97M-V is off by a mean of 0.13 eV (2.7%), but that is too few to judge. It gave no value for 1 more. Its mean signed error is -2.0%, and its largest is 0.22 eV. Its differences between related molecules are 17% off, and 5 of the 5 that are clearly not zero have the right sign. The other methods' mean errors are PBE0-D3(BJ) 11.1% on 14, r²SCAN-D4 15.0% on 14, B2GP-PLYP-D3(BJ) 5.4% on 14, CCSD(T) 1.2% on 14.", "On 16 measured thresholds of dissociative ionisation (of halomethanes, three hydrides and three carbonyls), ωB97M-V is off by a mean of 0.25 eV (2.1%), which passes the limit of 3% that was set beforehand, as do its trends. It had no case like this one, so this counts as unchecked.", "Vertical affinities and the other thresholds have no check of their own."], "check_of_the_search": "120 of these molecules, of up to 25 atoms, were drawn at random and calculated again from other starts, with twice the search. Of 63 main-group ones, 59 kept their ionisation energies and adiabatic affinity within 0.05 eV (about 0.5% of an ionisation energy), and in 1 a value changed by over 0.2 eV or only one search found the ion. Of 57 with a transition metal, 54 kept their ionisation energies and adiabatic affinity within 0.05 eV (about 0.5% of an ionisation energy), and in none a value changed by over 0.2 eV or only one search found the ion.", "check_in_a_second_code": "Psi4 1.11 repeated ωB97M-V's single points for 56 small molecules drawn at random, from its own first guess and with no search for the electronic state. Of 99 adiabatic ionisation energies and affinities, 88 agree within 0.02 eV (about 0.2% of an ionisation energy, or 1% of an affinity), and 9 differ by over 0.1 eV. In 8 of those Psi4's total energies are the higher, as they would be if it stopped in a higher state. The median difference is 0.3 meV. ", "doubts": ["ωB97X-D3(BJ)'s bonds from iodine to heavy atoms are often 1 to 2% shorter than PBE0-D3(BJ)'s, and probably too short and stiff. We estimate that this lowers every method's vertical affinity and detachment energy by about 0.05 eV for each iodine, and by up to 0.3 eV (10 to 17%) in SnI4.", "Some of these results are doubtful; see the notes after them."], "ionisation": {"vertical_ionisation_energy": {"eV": {"ωB97M-V": 9.59, "PBE0-D3(BJ)": 9.08, "r²SCAN-D4": 8.88, "B2GP-PLYP-D3(BJ)": 9.46, "CCSD(T)": 9.53}, "agreement": "They agree on its sign, and span 0.71 eV (7% of ωB97M-V's).", "of_which_eV": {"spin–orbit": -0.2}}, "adiabatic_ionisation_energy": {"the_ion_is": "rearranged", "eV": {"ωB97M-V": 8.69, "PBE0-D3(BJ)": 8.51, "r²SCAN-D4": 8.52, "B2GP-PLYP-D3(BJ)": 8.58, "CCSD(T)": 8.72}, "agreement": "They agree on its sign, and span 0.21 eV (2% of ωB97M-V's).", "of_which_eV": {"zero-point": 0.01, "spin–orbit": -0.08}}, "the_ion's_relaxation_from_the_neutral's_structure_in_ωB97M-V_eV": -1.02, "the_orbital_that_is_emptied_in_ωB97M-V": {"percent_on": {"I 5p": 97}, "rms_radius_Å": 2.3, "without_that_electron_it_is_a": "doublet"}, "notes": ["LaI3⁺ has 1 new I–I contact at a bonding distance (3.17 Å).", "A spectrum is unlikely to show the adiabatic value, since that form is so unlike the neutral, and a barrier may lie between them."]}, "attachment": {"vertical_electron_affinity": {"eV": {"ωB97M-V": 1.61, "PBE0-D3(BJ)": 1.67, "r²SCAN-D4": 1.7, "B2GP-PLYP-D3(BJ)": 1.65, "CCSD(T)": 1.7}, "agreement": "They agree on its sign, and span 0.09 eV (6% of ωB97M-V's).", "of_which_eV": {"spin–orbit": -0.01}}, "adiabatic_electron_affinity": {"eV": {"ωB97M-V": 1.84, "PBE0-D3(BJ)": 1.87, "r²SCAN-D4": 1.93, "B2GP-PLYP-D3(BJ)": 1.85, "CCSD(T)": 1.94}, "agreement": "They agree on its sign, and span 0.10 eV (5% of ωB97M-V's).", "of_which_eV": {"zero-point": 0.01, "spin–orbit": -0.01}}, "anion's_vertical_detachment_energy": {"eV": {"ωB97M-V": 1.8, "PBE0-D3(BJ)": 1.85, "r²SCAN-D4": 1.88, "B2GP-PLYP-D3(BJ)": 1.81, "CCSD(T)": 1.87}, "agreement": "They agree on its sign, and span 0.08 eV (4% of ωB97M-V's).", "of_which_eV": {"spin–orbit": -0.02}}, "the_ion's_relaxation_from_the_neutral's_structure_in_ωB97M-V_eV": -0.23, "the_extra_electron's_orbital_in_the_relaxed_anion_in_ωB97M-V": {"percent_on": {"La 5d": 62, "La 6s": 33, "beyond the free atoms' filled and partly filled shells": 6}, "rms_radius_Å": 2.2, "without_that_electron_it_is_a": "singlet"}}, "breaking": {"a_threshold_is": "The least energy that an electron has to bring, for two parts at rest in their lowest forms. An ion can appear later than that, since no barrier or rate of breaking is calculated, and attachment happens only at the molecule's resonances, which aren't calculated either. A negative threshold means that the step gives out energy. To break a bond into neutrals or an ion pair, an electron usually has to excite the molecule first, which can take several eV more than the energy given. Only the breaks that are listed were calculated, and another, such as one within a ligand or the loss of H2 or HX, may need less.", "breaks": [{"parts": [{"species": "LaI2", "name": "lanthanum diiodide", "spins": {"LaI2": "doublet", "LaI2⁺": "singlet", "LaI2⁻": "singlet"}, "in_ωB97M-V_eV": {"adiabatic ionisation energy": 5.9, "adiabatic electron affinity": 1.61}}, {"species": "I", "name": "iodine atom", "spins": {"I": "doublet", "I⁺": "triplet", "I⁻": "singlet"}, "in_ωB97M-V_eV": {"adiabatic ionisation energy": 10.32, "adiabatic electron affinity": 2.92}}], "thresholds": [{"bond dissociation energy at 0 K": "LaI3 → LaI2 + I", "eV": {"ωB97M-V": 3.9, "PBE0-D3(BJ)": 3.87, "r²SCAN-D4": 3.86, "B2GP-PLYP-D3(BJ)": 3.86, "CCSD(T)": 3.85}, "agreement": "They agree on its sign, and span 0.05 eV (1% of ωB97M-V's).", "of_which_eV": {"zero-point": -0.01, "spin–orbit": -0.29}}, {"dissociative ionisation": "e⁻ + LaI3 → LaI2⁺ + I + 2 e⁻", "eV": {"ωB97M-V": 9.79, "PBE0-D3(BJ)": 9.78, "r²SCAN-D4": 9.78, "B2GP-PLYP-D3(BJ)": 9.74, "CCSD(T)": 9.78}, "agreement": "They agree on its sign, and span 0.05 eV (1% of ωB97M-V's).", "of_which_eV": {"zero-point": -0.01, "spin–orbit": -0.31}, "dissociation_energy_of_LaI3⁺_into_these_in_ωB97M-V_eV": 1.1}, {"dissociative ionisation": "e⁻ + LaI3 → LaI2 + I⁺ + 2 e⁻", "eV": {"ωB97M-V": 14.22, "PBE0-D3(BJ)": 14.23, "r²SCAN-D4": 14.24, "B2GP-PLYP-D3(BJ)": 14.12, "CCSD(T)": 14.11}, "agreement": "They agree on its sign, and span 0.13 eV (1% of ωB97M-V's).", "of_which_eV": {"zero-point": -0.01, "spin–orbit": -0.5}, "dissociation_energy_of_LaI3⁺_into_these_in_ωB97M-V_eV": 5.53}, {"dissociative attachment": "e⁻ + LaI3 → LaI2⁻ + I", "eV": {"ωB97M-V": 2.29, "PBE0-D3(BJ)": 2.43, "r²SCAN-D4": 2.42, "B2GP-PLYP-D3(BJ)": 2.36, "CCSD(T)": 2.18}, "agreement": "They agree on its sign, and span 0.25 eV (11% of ωB97M-V's).", "of_which_eV": {"zero-point": -0.02, "spin–orbit": -0.28}, "dissociation_energy_of_LaI3⁻_into_these_in_ωB97M-V_eV": 4.13}, {"dissociative attachment": "e⁻ + LaI3 → LaI2 + I⁻", "eV": {"ωB97M-V": 0.97, "PBE0-D3(BJ)": 0.9, "r²SCAN-D4": 0.85, "B2GP-PLYP-D3(BJ)": 0.94, "CCSD(T)": 0.92}, "agreement": "They agree on its sign, and span 0.12 eV (12% of ωB97M-V's).", "of_which_eV": {"zero-point": -0.01, "spin–orbit": 0.01}, "dissociation_energy_of_LaI3⁻_into_these_in_ωB97M-V_eV": 2.81}, {"ion pair": "e⁻ + LaI3 → LaI2⁺ + I⁻ + e⁻", "eV": {"ωB97M-V": 6.87, "PBE0-D3(BJ)": 6.81, "r²SCAN-D4": 6.78, "B2GP-PLYP-D3(BJ)": 6.83, "CCSD(T)": 6.84}, "agreement": "They agree on its sign, and span 0.09 eV (1% of ωB97M-V's).", "of_which_eV": {"zero-point": -0.01, "spin–orbit": 0.0}}]}], "notes": ["In ωB97M-V the lowest dissociative ionisation here is e⁻ + LaI3 → LaI2⁺ + I + 2 e⁻, at 9.79 eV. It's the lowest in the other methods too.", "In ωB97M-V the lowest dissociative attachment here is e⁻ + LaI3 → LaI2 + I⁻, at 0.97 eV. It's the lowest in the other methods too."]}, "structures": [{"species": "LaI3", "spin": "singlet", "in_ωB97X-D3(BJ)": {"parts": [{"part": "La", "count": 1, "Hirshfeld_charge_e": 0.74}, {"part": "I", "count": 3, "distances_Å": {"La–I": 2.904}, "Hirshfeld_charge_e": -0.25}], "angles_degrees": {"I–La–I": [120]}, "zero_point_energy_eV": 0.042, "harmonic_wavenumbers_cm⁻¹": "10 33 34 153 225 225", "atoms_Å": "La 0.000 0.000 0.000; I 1.484 -1.698 -1.830; I 0.150 2.888 -0.270; I -1.338 -1.174 2.295"}}, {"species": "LaI3⁺", "spin": "doublet", "⟨S²⟩_in_ωB97M-V": 0.76, "starts_relaxed": {"by the learned potential": 18, "by DFT": 7}, "in_ωB97X-D3(BJ)": {"parts": [{"part": "La", "count": 1, "Hirshfeld_charge_e": 0.93, "Hirshfeld_spin": 0.01}, {"part": "I", "count": 2, "distances_Å": {"La–I": 2.946}, "Hirshfeld_charge_e": 0.08, "Hirshfeld_spin": 0.49}, {"part": "I", "count": 1, "distances_Å": {"La–I": 2.813}, "Hirshfeld_charge_e": -0.1, "Hirshfeld_spin": 0.0}], "angles_degrees": {"I–La–I": [65, 106, 107]}, "zero_point_energy_eV": 0.047, "harmonic_wavenumbers_cm⁻¹": "30 34 109 150 204 236", "atoms_Å": "La 0.000 0.000 0.000; I 2.898 -0.020 -0.530; I 1.265 2.659 -0.097; I -0.305 -0.645 2.721"}}, {"species": "LaI3⁻", "spin": "doublet", "⟨S²⟩_in_ωB97M-V": 0.75, "starts_relaxed": {"by the learned potential": 18, "by DFT": 7}, "in_ωB97X-D3(BJ)": {"parts": [{"part": "La", "count": 1, "Hirshfeld_charge_e": 0.18, "Hirshfeld_spin": 0.92}, {"part": "I", "count": 3, "distances_Å": {"La–I": 2.988}, "Hirshfeld_charge_e": -0.39, "Hirshfeld_spin": 0.03}], "angles_degrees": {"I–La–I": [120]}, "zero_point_energy_eV": 0.036, "harmonic_wavenumbers_cm⁻¹": "22 30 32 127 186 186", "atoms_Å": "La 0.000 0.000 0.000; I 1.471 -1.747 -1.928; I -0.021 2.967 -0.385; I -1.396 -1.223 2.344"}}], "notes_on_the_results": {"doubts": ["The spin–orbit shift, which is only rough for a transition metal's ions, is 0.50 eV for e⁻ + LaI3 → LaI2 + I⁺ + 2 e⁻ (and over 0.3 eV for 1 more threshold)."]}, "run_times": ["ωB97X-D3(BJ) relaxations of a neutral species, with its vibrations, and its single points in four functionals and with spin–orbit coupling, and its ions at that structure, its Hartree–Fock orbitals and its dipole in small fields, in PySCF, 2 runs (3 to 4 atoms): 440 to 760 s each on 8 vCPUs (AMD EPYC, Intel Xeon).", "CCSD(T) in a quadruple-zeta basis, in PySCF, 9 runs (3 to 4 atoms): 107 to 1,214 s each on 8 vCPUs (AMD EPYC, Intel Xeon).", "search over the ions' shapes, conformers and spins, with the learned potential OrbMol-v2, 2 runs (3 to 4 atoms): 19 to 21 s each on 4 vCPUs (AMD EPYC).", "ωB97X-D3(BJ) relaxations of a cation, with its vibrations, and its single points in four functionals and with spin–orbit coupling, in PySCF, 2 runs (3 to 4 atoms): 340 to 750 s each on 8 vCPUs (AMD EPYC).", "ωB97X-D3(BJ) relaxations of an anion, with its vibrations, and its single points in four functionals and with spin–orbit coupling, in PySCF, 2 runs (3 to 4 atoms): 700 to 824 s each on 8 vCPUs (AMD EPYC).", "ωB97X-D3(BJ) relaxations of a neutral species, with its vibrations, and its single points in four functionals and with spin–orbit coupling, and its ions at that structure, its Hartree–Fock orbitals and its dipole in small fields, in PySCF (1 atoms): 43 s on 4 vCPUs (AMD EPYC).", "CCSD(T) in a quadruple-zeta basis, in PySCF, 3 runs (1 atoms): 11 to 45 s each on 4 vCPUs (AMD EPYC).", "ωB97X-D3(BJ) relaxations of a cation, with its vibrations, and its single points in four functionals and with spin–orbit coupling, in PySCF (1 atoms): 61 s on 4 vCPUs (AMD EPYC).", "ωB97X-D3(BJ) relaxations of an anion, with its vibrations, and its single points in four functionals and with spin–orbit coupling, in PySCF (1 atoms): 39 s on 4 vCPUs (AMD EPYC)."]}